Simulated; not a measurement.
{"formula": "K2Li2SnTe4", "space_group": "Fmm2", "property": "spin–orbit splittings at the band edges", "method": {"name": "r²SCAN with spin–orbit coupling", "program": "dft", "known_error": "In our tests on 11 semiconductors with no atom heavier than tellurium, r²SCAN's split-off energies were typically 5% under the measured ones (in Carrier and Wei, arXiv:cond-mat/0403409), while its gaps are usually too narrow, and its spin splittings have had only one test against measurement (Sakano et al., arXiv:1205.3005)."}, "notes": ["The bands, and so the gap, were made self-consistent with spin–orbit coupling, with no atom moved.", "Coordinates of k are in the reciprocal axes of the conventional cell.", "The remaining notes are on the crystal's structure and ground state.", "The gap in r²SCAN+rVV10 is typically 20 to 30% too narrow, by our tests.", "With spin–orbit coupling a gap in r²SCAN+rVV10 is usually too narrow, so it needn't be nearer the real one than the gap without."], "structure": {"cell": {"a": 12.287, "b": 12.283, "c": 7.443}, "sites": [["K", "8b", 0.25, 0.25, 0], ["Li", "8d", 0.116, 0, 0.1035], ["Sn", "4a", 0, 0, 0.519], ["Te", "8c", 0, 0.1711, 0.274], ["Te", "8d", 0.177, 0, 0.7474]], "relaxed_in": "r²SCAN+rVV10", "starting_structure": "a calculated one, made by putting other elements into a structure from the Materials Project or the Crystallography Open Database and relaxing it with the learned potential PET-OMat"}, "values": {"r²SCAN_gap_without_the_coupling_eV": 1.31, "r²SCAN_gap_with_the_coupling_eV": 1.19, "valence_top_at": "near k = (0.25, 0, 0)", "conduction_bottom_at": "zone-boundary point k = (1, 1, 0)", "valence_spin_splitting_meV": 32, "conduction_spin_splitting_meV": 0, "conduction_spin_splitting_coefficient_α_eV_Å": 0.14}, "ground_state": {"method": "r²SCAN+rVV10", "program": "dft", "energy_above_hull_meV_per_atom": 7, "magnetic_order": "none"}, "notes_on_the_results": {"notes": ["Without the coupling, neither edge is a threefold level that lies clear of the other bands, so no split-off energy is given.", "Spins at the valence edge: the band's two branches lie 32 meV apart. The edge lies 0.128 Å⁻¹ from Γ, where time reversal makes them meet, and 19 meV higher than the band there. The mean of the two branches is higher at the edge too, and without the coupling the edge already lies 0.23 Å⁻¹ from Γ. So it has been moved by something besides the splitting, and no linear coefficient describes it. Close to Γ the band's branches part by 2αk, with α of 0.16 eV Å along [1 0 0], 0.05 along [0 1 0], and next to nothing at right angles to both, which doesn't count as the edge's.", "Spins at the conduction edge: the band's two branches lie within 1 meV of each other. Near the zone-boundary point k = (1, 1, 0) they part by 2αk, with a linear coefficient α of 0.14 eV Å along [0 1 0], 0.07 along [1 0 0], and next to nothing at right angles to both. The spins turn the opposite way to k as k goes round the point, in Dresselhaus's pattern. Their component along any one axis makes up at most 79% of their squared length, with each direction of k weighted by its splitting squared. Rashba's pattern makes up 9% of the spins' squared length, with the same weights."]}, "run_times": {"this_property": ["r²SCAN single point, 2 runs (9 atoms): 10 s (32 k-points) and 21 s (144 k-points) on 4 vCPUs (Intel Xeon).", "r²SCAN single point with band energies, 2 runs (9 atoms, 32 k-points): 16 s (bands at 47 k-points) and 19 s (bands at 12 k-points) on 4 vCPUs.", "r²SCAN+SOC single point with band energies (9 atoms, 32 k-points, with a search for the band edges over many further k-points): 34 s on 16 vCPUs (Intel Xeon).", "Together these used 13 vCPU-minutes."]}}